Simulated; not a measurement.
{"formula": "CaBi", "space_group": "P6_3/mmc", "property": "plasma frequency and Fermi velocity", "method": {"name": "r²SCAN+rVV10", "program": "The DFT code and BoltzTraP2 26.3.1", "known_error": "In our tests on 28 metals, its plasma frequencies missed the measured ones by 13% in the median and were mostly too high, most of all in the magnets Fe and FeSn, at 1.7 and 2.6 times the measured."}, "notes": ["The sums over the Fermi surface are at 300 K, without spin–orbit coupling. The plasma frequency is Drude's, unscreened. All electrons are taken to have one mean free path λ, which isn't calculated. Correlations that make electrons heavier are left out."], "caution": "Some of these results are doubtful; see the notes after them.", "values": {"plasma_frequency_eV": 4.68, "rms_fermi_velocity_1e5_m_per_s": 10.5, "resistivity_times_mean_free_path_1e-16_ohm_m2": 27.7, "lowest_plasma_frequency_eV": 1.57, "highest_plasma_frequency_eV": 7.8, "resistivity_times_mean_free_path_along_best_axis_1e-16_ohm_m2": 11.5, "resistivity_times_mean_free_path_along_worst_axis_1e-16_ohm_m2": 94.6}, "structure": {"cell": {"a": 4.895, "c": 6.596}, "sites": [["Ca", "2c", "1/3", "2/3", 0.25], ["Bi", "2a", 0, 0, 0]], "relaxed_in": "r²SCAN+rVV10", "starting_structure": "a calculated one, made by putting other elements into a structure from the Materials Project or the Crystallography Open Database and relaxing it with the learned potential PET-OMat"}, "ground_state": {"method": "r²SCAN+rVV10", "program": "dft", "energy_above_hull_meV_per_atom": 1, "magnetic_order": "none"}, "notes_on_the_results": {"notes": ["The plasma frequency is 1.57 eV in the ab plane and 7.80 along c, with a root mean square of 4.68. On their own k-mesh, these sums have 0.26 states per eV and atom at the Fermi level.", "The resistivity times λ is 94.6 × 10⁻¹⁶ Ω m² in the ab plane and 11.5 along c, with a harmonic mean of 27.7.", "These figures aren't quite converged: between the two densest k-meshes that were used, the lowest, the middle and the highest plasma frequency differ by 0.00, 0.00 and 0.35 eV, and their root mean square by 4%.", "A check of the slopes at some points suggests that the interpolation makes the plasma frequency about 4% too low.", "Its free electrons move almost only along one direction. Such a metal often opens a gap by a Peierls distortion, which needs a larger cell or less symmetry than the relaxation allows.", "The remaining notes are on the crystal's structure and ground state.", "Spin–orbit coupling takes the ground state's density of states at the Fermi level from 0.25 to 0.33 per eV per atom."]}, "run_times": {"this_property": ["r²SCAN+rVV10 single point with band energies, 2 runs (4 atoms, 384 k-points): 12 s (bands at 56 k-points) and 16 s (bands at 144 k-points) on 4 vCPUs (AMD EPYC).", "r²SCAN+rVV10 single point with band energies, 15 runs (4 atoms, 384 k-points): from 8 s (bands at 320 k-points) to 46 s (bands at 3,676 k-points) on 16 vCPUs (AMD EPYC), summing to 4.6 min.", "BoltzTraP2, band interpolation and Boltzmann transport, 5 runs (4 atoms, 3 bands): from 4 s (56 irreducible k-points) to 33 s (1,995 irreducible k-points) on 4 vCPUs (Intel Xeon), summing to 57 s.", "BoltzTraP2, band interpolation and Boltzmann transport, 2 runs (4 atoms, 3 bands): 4.0 min (5,220 irreducible k-points) and 20 min (14,703 irreducible k-points) on 32 vCPUs (AMD EPYC).", "Together these used 14 vCPU-hours."]}}